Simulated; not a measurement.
{"material": "amorphous La₆₀Ti₃₅Si₅ oxide", "nominal_atomic_percent": {"La": 22.22, "O": 62.96, "Si": 1.85, "Ti": 12.96}, "how_its_cells_were_made": "The learned potential PET-MAD-S 1.6 cooled 6 melts of about 99 atoms (starting temperature 3500 to 4200 K) at 81 to 230 K/ps, with its pressure corrected to DFT's, to 45% of their starting temperature, and then to 300 K in a few ps. VASP, in r²SCAN+rVV10 without spin, then relaxed each glass's atoms and volume at 0 K. Springs kept the hot anions from pairing. So fast a quench leaves more disorder than a real glass has, and the composition may really crystallise or unmix.", "cell": "Number 6 of 6. One cell's values scatter about the glass's.", "atoms_in_the_cell": {"La": 22, "O": 61, "Si": 2, "Ti": 12}, "structure": {"method": "A learned potential's quench, last relaxed in r²SCAN+rVV10 by our DFT code.", "cubic_cell_side_angstrom": 11.25, "positions_angstrom": {"La": [[2.29, 10.63, 7.53], [5.53, 10.95, 4.63], [3.11, 7.25, 9.16], [2.88, 2.91, 4.97], [3.46, 8.8, 1.43], [11.16, 10.09, 1.57], [1.19, 3.04, 8.38], [7.52, 2.13, 6.52], [5.91, 6.17, 0.35], [7.86, 8.93, 7.38], [5.6, 3.04, 2.63], [9.0, 5.44, 2.53], [2.37, 5.22, 2.24], [5.44, 10.34, 10.16], [0.16, 2.69, 0.85], [1.56, 8.74, 4.48], [5.8, 4.94, 7.79], [9.63, 11.2, 9.46], [5.57, 6.44, 4.07], [8.3, 0.98, 1.96], [10.05, 11.08, 5.44], [11.18, 6.62, 11.15]], "O": [[5.46, 0.59, 6.94], [4.06, 1.23, 3.56], [0.86, 0.73, 9.1], [3.57, 9.57, 5.48], [4.13, 4.49, 3.81], [8.94, 2.34, 9.26], [1.48, 4.31, 6.45], [7.77, 9.27, 9.69], [4.71, 5.56, 9.74], [2.17, 10.45, 2.84], [1.32, 0.57, 0.8], [6.33, 10.99, 2.24], [9.84, 2.15, 5.72], [5.02, 3.15, 6.42], [10.56, 4.36, 9.72], [10.74, 6.28, 6.65], [4.44, 8.15, 10.74], [4.17, 6.69, 2.06], [8.7, 9.76, 1.57], [1.37, 6.31, 4.29], [7.02, 1.66, 4.3], [6.67, 5.18, 2.43], [7.74, 4.44, 9.93], [9.81, 4.84, 4.73], [2.73, 1.63, 6.93], [3.47, 3.61, 8.62], [7.79, 6.61, 7.74], [8.04, 9.92, 4.32], [3.84, 0.22, 0.7], [9.27, 3.16, 2.56], [7.96, 7.63, 3.14], [7.15, 5.21, 5.54], [10.33, 9.23, 7.67], [8.85, 7.64, 5.55], [0.74, 7.17, 9.12], [1.28, 7.97, 1.53], [8.74, 6.84, 0.39], [6.0, 2.61, 8.85], [2.31, 9.92, 10.15], [10.5, 1.03, 3.36], [7.0, 2.67, 0.75], [7.3, 0.58, 10.39], [6.58, 8.56, 0.73], [0.92, 10.58, 5.69], [3.8, 0.73, 9.24], [4.37, 4.06, 0.75], [10.26, 9.04, 10.87], [2.21, 2.57, 2.27], [5.35, 8.78, 3.26], [0.69, 3.59, 4.11], [4.35, 6.62, 6.81], [8.87, 4.22, 7.51], [2.06, 2.75, 10.61], [9.99, 0.82, 0.38], [2.24, 5.51, 10.85], [4.46, 9.19, 8.2], [10.4, 8.91, 3.82], [11.21, 5.0, 1.53], [8.48, 0.07, 7.25], [6.1, 8.64, 5.87], [1.79, 8.21, 6.97]], "Si": [[9.1, 4.0, 9.13], [8.86, 8.5, 4.18]], "Ti": [[0.14, 7.76, 7.56], [6.88, 9.28, 2.37], [8.66, 5.8, 6.35], [10.3, 2.78, 4.09], [0.39, 5.2, 5.31], [4.5, 8.43, 6.57], [2.82, 0.81, 2.14], [2.32, 0.42, 10.45], [7.21, 2.39, 10.22], [4.46, 1.91, 7.75], [3.4, 4.14, 10.46], [8.5, 8.62, 0.04]]}}, "density": {"method": "The volume that VASP's r²SCAN+rVV10 gave after the learned potential's quench.", "known_error": "It was 4% from the measured density (root mean square) in 45 oxide glasses and dense films.", "g_per_cm3": 5.44}, "thermal_conductivity": {"method": "Calculated by the harmonic theory of Allen and Feldman, in r²SCAN+rVV10 without spin, by our plane-wave PAW DFT code. That relaxed the cell's atoms again at its volume, to 0.003 eV/Å, and found its force constants by perturbation theory, at 500 eV and Γ. They were interpolated to 4×4×4 wavevectors, with the long-ranged forces of the Born charges. A mode's diffusivity sums its couplings to the others by the heat flux, and we gave that sum's delta function a Gaussian's standard deviation of 0.98 meV, which is four spacings of the lower half of the modes. The modes have Bose–Einstein statistics, and the structure is frozen at every temperature. Anharmonicity, the long free paths of sound waves, any electrons' heat and a film's interfaces are left out.", "known_error": "It usually reads low, and it failed its check on films. For about 55 bulk oxide glasses at room temperature, it gave a median 0.8 of the measured value, and 0.65 to 1.1 for eight in ten. About a quarter of those were measured as diffusivities, which we multiplied by our own heat capacities. For 19 oxide and nitride films the median was 0.8 too, but that range was 0.5 to 1.6, and it predicted the changes between one laboratory's films no better than assuming none. In–Zn and In–Ga–Zn oxides read 0.45 to 0.75, and no oxide of Hf or Zr could be checked. Other temperatures are nearly unchecked, and the cold values can be much lower still, as Si₃N₄'s was at 100 K.", "at_300_k_w_per_m_k": 0.761, "along_x_y_and_z_at_300_k_w_per_m_k": [0.716, 0.793, 0.774], "by_temperature_w_per_m_k": {"100 K": 0.412, "150 K": 0.55, "200 K": 0.647, "250 K": 0.714, "300 K": 0.761, "400 K": 0.819, "500 K": 0.851, "600 K": 0.87}}, "dielectric_response": {"method": "Perturbation theory in r²SCAN+rVV10 by our DFT code, on a shifted 2×2×2 mesh, with the ions' part from the harmonic modes at Γ. One soft mode can dominate that part in a cell.", "known_error": "These weren't themselves checked against measurements. In 356 oxide cells both constants were a median 2% above those of a method in VASP, whose static constant erred by about 25% against measured oxides. That one was 1.6 to 1.8 times too high for five of nine films with much La or Zr, and only 0.4 to 0.6 of the four highest measured constants, those of Nb₂O₅, SrTa₂O₆, LaLuO₃ and a bismuth borate.", "electronic_dielectric_constant": 4.31, "static_dielectric_constant": 24.1, "mean_born_charges_e": {"La": 4.22, "O": -2.48, "Si": 3.23, "Ti": 4.31}}, "notes_on_the_results": {"remarks": ["1 of the 6 melts showed Bragg peaks at first, and ended amorphous only when cooled again, faster."]}, "run_times": ["r²SCAN+rVV10 relaxation, perturbation theory with a field and Allen–Feldman sums in our DFT code (97 atoms): 593 s on 16 vCPUs (AMD EPYC)."]}